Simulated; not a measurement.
{"formula": "BaSr4Au2O8", "space_group": "I4/mmm", "property": "refractive index and optical absorption", "method": {"name": "r²SCAN by independent particles, moved to HSE06's gap, without excitons, local fields, phonons or spin–orbit coupling", "program": "dft", "known_error": "In our tests on 54 crystals with direct gaps over 1.2 eV, it missed the refractive index measured below the gap by 3% on average, while Abbe numbers were about a quarter too high, and absorption near the edge was often only half the measured."}, "notes": ["If p, d or f levels of Au form a band edge, spin–orbit coupling mixes them, which can brighten a weak or forbidden transition, though not one that parity forbids, and can shrink the spread between polarisations.", "If this gap lies between the filled and the empty d levels of Au, excitations within that shell can absorb light far below it.", "The onsets share the error of HSE06's gap. In our one test on a compound with trivalent Cu, Ag or Au, the mixed-valent AgO, HSE06's gap was a few tenths of an eV narrower than the measured one, though it often overstates other metals' gaps between d levels.", "Coordinates of k are in the reciprocal axes of the conventional cell.", "The remaining notes are on the crystal's structure and ground state.", "In our tests on compounds of Rh, Ir, Pd, Pt or Au with oxygen or a halogen, the gap in r²SCAN was typically 30 to 50% narrower than HSE06's, which may itself be too wide."], "structure": {"cell": {"a": 8.434, "c": 6.584}, "sites": [["Ba", "2a", 0, 0, 0], ["Sr", "8h", 0.2784, 0.2784, 0], ["Au", "4d", 0, 0.5, 0.25], ["O", "16n", 0, 0.2603, 0.2432]], "relaxed_in": "r²SCAN", "starting_structure": "a calculated one, made by putting other elements into a structure from the Materials Project or the Crystallography Open Database and relaxing it with the learned potential PET-OMat"}, "values": {"refractive_index_at_long_wavelengths": 2.07, "electronic_permittivity": 4.3, "refractive_index_at_589_nm": 2.13, "refractive_index_at_589_nm_by_polarisation": {"across c": 2.21, "along c": 1.96}, "birefringence_at_long_wavelengths": 0.218, "birefringence_at_589_nm": 0.254, "abbe_number": 25, "onset_of_direct_absorption_at_1_per_μm_eV": 4.06, "onset_above_band_gap_eV": 1.04, "onset_of_direct_absorption_at_10_per_μm_eV": 4.96, "direct_absorption_at_589_nm_per_μm": 0, "efficiency_of_an_ideal_solar_cell_0.5_μm_thick_by_direct_absorption_percent": 0.3}, "ground_state": {"method": "r²SCAN", "program": "dft", "energy_above_hull_meV_per_atom": 0, "magnetic_order": "none"}, "notes_on_the_results": {"notes": ["Every transition is moved up by 1.22 eV, which makes the least direct gap 3.02 eV, as in HSE06. That is also its band gap.", "The transition across r²SCAN's least direct gap, at the zone-boundary point k = (1, 0, 0), is forbidden or nearly so: its Kane energy 2|p|²/m is under 0.01 eV. The first transition at that point whose mean Kane energy is 1 eV or more lies 1.97 eV higher.", "Direct absorption that is under 1 per μm, but can still matter in a thick piece, begins at the least direct gap of 3.02 eV.", "Some polarisation reaches 1 per μm at 3.97 eV, and at 4.40 eV all of them do, a spread of 0.43 eV. By axis, it is first reached at 3.97 eV across c and 4.40 eV along c.", "Up to 10 eV, the mean ε₂, smoothed, has peaks of 5.0 at 5.4 eV, 6.2 at 6.3 eV and 3.6 at 9.5 eV.", "Sunlight (AM1.5G) offers 1.8 mA/cm² above the band gap of 3.02 eV, of which a film 500 nm thick on a mirror, with no reflection at its front, absorbs 0.1. With only the radiative loss of a perfect absorber with that gap, a film's efficiency would be 0.3%.", "In hindsight, the test on AgO probably shows no error of HSE06's."]}, "run_times": {"this_property": ["HSE06 single point with band energies (15 atoms, 45 k-points, bands at 4 k-points): 25 s on 16 vCPUs (AMD EPYC).", "r²SCAN single point with independent-particle optics, 2 runs (15 atoms, 96 k-points): 19 s (1 k-point for the optics, 48 empty bands) and 7.0 min (74 empty bands) on 4 vCPUs (AMD EPYC).", "Together these used 36 vCPU-minutes."]}}